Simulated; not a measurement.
{"formula": "Lu3BC3", "space_group": "Cmcm", "property": "plasma frequency and Fermi velocity", "method": {"name": "r²SCAN", "program": "The DFT code and BoltzTraP2 26.3.1", "known_error": "In our tests on 28 metals, its plasma frequencies missed the measured ones by 13% in the median and were mostly too high, most of all in the magnets Fe and FeSn, at 1.7 and 2.6 times the measured."}, "notes": ["BoltzTraP2 interpolated the bands from 500 irreducible k-points. The sums over the Fermi surface are at 300 K, without spin–orbit coupling. The plasma frequency is Drude's, unscreened. All electrons are taken to have one mean free path λ, which isn't calculated. Correlations that make electrons heavier are left out."], "structure": {"cell": {"a": 4.957, "b": 4.982, "c": 15.668}, "sites": [["Lu", "4c", 0, 0.0791, 0.25], ["Lu", "8f", 0, 0.4257, 0.6046], ["B", "4a", 0, 0, 0], ["C", "4c", 0, 0.5852, 0.25], ["C", "8f", 0, 0.0838, 0.0888]], "relaxed_in": "r²SCAN", "starting_structure": "a calculated one from the Materials Project"}, "values": {"plasma_frequency_eV": 2.08, "rms_fermi_velocity_1e5_m_per_s": 4.64, "resistivity_times_mean_free_path_1e-16_ohm_m2": 54.3, "lowest_plasma_frequency_eV": 2.04, "highest_plasma_frequency_eV": 2.12, "resistivity_times_mean_free_path_along_best_axis_1e-16_ohm_m2": 53.1, "resistivity_times_mean_free_path_along_worst_axis_1e-16_ohm_m2": 55.1}, "ground_state": {"method": "r²SCAN", "program": "dft", "energy_above_hull_meV_per_atom": 0, "magnetic_order": "none"}, "notes_on_the_results": {"notes": ["The plasma frequency is 2.12 eV along c, 2.08 along a and 2.04 along b, with a root mean square of 2.08. On their own k-mesh, these sums have 0.11 states per eV and atom at the Fermi level.", "The resistivity times λ is 53.1 × 10⁻¹⁶ Ω m² along c, 54.8 along b and 55.1 along a, with a harmonic mean of 54.3."]}, "run_times": {"this_property": ["r²SCAN single point with band energies, 5 runs (14 atoms, 256 k-points): from 14 s (bands at 89 k-points) to 24 s (bands at 500 k-points) on 16 vCPUs (AMD EPYC), summing to 1.8 min.", "BoltzTraP2, band interpolation and Boltzmann transport, 3 runs (14 atoms, 12 bands): from 6 s (89 irreducible k-points) to 7 s (500 irreducible k-points) on 4 vCPUs (AMD EPYC), summing to 19 s.", "Together these used 30 vCPU-minutes."]}}